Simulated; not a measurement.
{"formula": "CoCrRuO6", "space_group": "P4_2nm", "property": "electric field gradients and quadrupole couplings", "method": {"name": "r²SCAN+U (U = 2.3 eV on Co and 1 eV on Cr)", "program": "dft", "known_error": "In our tests on 74 crystals, none a known magnet or with a U, 83 quadrupole couplings lay typically 10% from the measured ones, but small ones can be far off, and in four salts with nearly degenerate d orbitals Fe's Mössbauer splittings were mostly 1.6 to 3 times too large."}, "notes": ["The gradients are for atoms at rest. Vzz is the tensor's principal value of largest size. A coupling is the size of eQVzz/h, for the isotope's tabulated quadrupole moment Q (Stone, IAEA, INDC(NDS)-0833, 2021). A site's number counts its element's sites in the structure's order.", "The gradients are those of the magnetic state, whose order, uneven filling of the orbitals or slight distortion can give a site a gradient or an asymmetry that the structure's symmetry forbids. Where it makes a site's atoms differ, the largest is given. An NQR line leaves out the hyperfine field of that order, which would split it.", "The remaining notes are on the crystal's structure and ground state.", "r²SCAN+U can choose the wrong magnetic order, or give one to a crystal that really has none."], "caution": "Some of these results are doubtful; see the notes after them.", "structure": {"cell": {"a": 4.403, "c": 8.853}, "sites": [["Co", "2a", 0, 0, 0], ["Cr", "2a", 0, 0, 0.3336], ["Ru", "2a", 0, 0, 0.6655], ["O", "4c", 0.1961, 0.1961, 0.8365], ["O", "4c", 0.1969, 0.1969, 0.1645], ["O", "4c", 0.199, 0.199, 0.4972]], "relaxed_in": "r²SCAN+U (U = 2.3 eV on Co and 1 eV on Cr)", "starting_structure": "a calculated one from the Alexandria database"}, "values": {"sites": {"Co": {"Vzz_1e21_V_per_m2": -3.09, "asymmetry": 0.05, "Vzz_axis": "at right angles to c (towards a neighbouring O)", "isotope": "59Co", "quadrupole_coupling_size_MHz": 31.4, "highest_NQR_line_MHz": 6.73}, "Cr": {"Vzz_1e21_V_per_m2": -4.84, "asymmetry": 0.76, "isotope": "53Cr", "quadrupole_coupling_size_MHz": 17.6, "highest_NQR_line_MHz": 9.58}, "Ru": {"Vzz_1e21_V_per_m2": 20.7, "asymmetry": 0.51, "isotope": "101Ru", "quadrupole_coupling_size_MHz": 230, "highest_NQR_line_MHz": 65.9}, "O1": {"Vzz_1e21_V_per_m2": -2.99, "asymmetry": 0.15, "isotope": "17O", "quadrupole_coupling_size_MHz": 1.85, "highest_NQR_line_MHz": 0.553}, "O2": {"Vzz_1e21_V_per_m2": 4.04, "asymmetry": 0.68, "isotope": "17O", "quadrupole_coupling_size_MHz": 2.5, "highest_NQR_line_MHz": 0.697}, "O3": {"Vzz_1e21_V_per_m2": 5.03, "asymmetry": 0.81, "isotope": "17O", "quadrupole_coupling_size_MHz": 3.11, "highest_NQR_line_MHz": 0.85}}}, "ground_state": {"method": "r²SCAN+U", "program": "dft", "energy_above_hull_meV_per_atom": 53, "magnetic_order": "ferromagnetic", "kind_of_order_is_decided_in_this_method": false}, "notes_on_the_results": {"notes": ["Among the atoms of Co, Vzz lies along 2 different directions.", "By Löwdin's projections, Co's d orbitals hold 7.23 electrons, and dxy + dx²−y² − (dxz + dyz)/2 − dz² is −0.04, with z along the axis of Vzz. These counts move charge from anions to cations, so they compare only between sites with like neighbours, and to about 0.03 electron. A positive imbalance makes Vzz more positive, but uneven p orbitals, which aren't counted, often outweigh it.", "At Cr, Ru, O1, O2 and O3, a coarser mesh of k-points may change the gradient by up to a quarter, or by 0.04 × 10²¹ V/m² where it is small.", "Where the asymmetry is near 1, Vzz's sign and axis say little.", "The remaining notes are on the crystal's structure and ground state.", "The magnetic order is undecided, since the lowest states are too close to rank with confidence.", "The electrons with a U may settle in several states, and this is the lowest that a search found in this cell.", "The crystal comes out as a metal with its U, which suits insulators: a U favours moments, and an order of charges or orbitals that would open a gap can be missed.", "The ground state leaves out spin–orbit coupling, which is strong on Ru, and can change or remove the moments, and with them the order and any gap."]}, "run_times": {"this_property": ["r²SCAN+U single point with electric field gradients, 2 runs (18 atoms, spin-polarised): 26 s (512 k-points) and 42 s (1,000 k-points) on 16 vCPUs (AMD EPYC).", "r²SCAN+U single point (18 atoms, 512 k-points, spin-polarised): 91 s on 16 vCPUs (Intel Xeon).", "Together these used 42 vCPU-minutes."]}}